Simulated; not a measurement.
{"material": "amorphous SiO₂/largely crystalline HfO₂ with an oxide layer of 50% Ce and 50% Ga", "family": "dipole layers between amorphous silica and largely crystalline hafnia", "design": {"dopant": "Ce", "codopant": "Ga", "share": 50}, "added_cations_1e14_per_cm2": {"Ce": 3.63, "Ga": 3.63}, "method": "Learned potentials made this structure. NEP89 quenched the two films, and PET-MAD relaxed them, and then, with every mass set to 25 u, melted the middle of the stack at 5000 K, held it at 3200 K for 4.5 ps, cooled it to 1400 K in 9 ps and then to 100 K, and relaxed it. r²SCAN at 500 eV (PAW, Γ point, dipole correction) then relaxed it for up to 12 steps, towards 0.12 eV/Å. Atoms tagged 0 stayed where the potentials put them, and those tagged 2 moved as one body. The undoped stacks' and crystalline oxides' values were calculated beforehand in the DFT code, with the same PAW files. A threshold shift is the vacuum step of a blank, which is the same stack with a layer of HfO₂, less this stack's.", "check_against_measurements": "This method missed its check: for six elements, differences between mean shifts were 0.32 V off, where 0.25 was allowed and predicting no change gives 0.44. That supports a large change's direction, and not its size. The other quantities are unchecked. No measured shift was compared for Ce. No measured shift was compared for Ga.", "limits": "There is no silicon channel, gate metal or fixed charge, and the layer was put at the interface by hand. The potentials have no explicit long-range electrostatics. PET-MAD's energies favour large dipoles more than r²SCAN's do, so it probably exaggerates differences between layers. The slab's free faces can set its gap. The melt's height is fixed by an assumed volume for each oxide, which the added thickness mostly repeats.", "note": "This is one small glass. Its step scatters from glass to glass by 0.6 to 1.2 V, depending on the layer, so only the mean of many is a prediction. A state's shares are as the DFT code divides it among the atoms, and another division would give other shares.", "zero_of_the_shifts": "The blank only adds HfO₂ to HfO₂, which should shift nothing, yet its vacuum step lies 0.26 ± 0.05 V from that of the stack with no layer, for an unknown cause. So the zero of these shifts is unsure by about that much, and those from the blank were mostly more negative than the measured ones. This layer's mean shift is negative from the blank and positive from the stack with no layer, so the calculation doesn't show which way it moves a threshold.", "threshold_shift_of_all_cells_V": {"mean": -0.253, "standard_error": 0.059, "cells": 126, "mean_from_the_stack_with_no_layer": 0.024}, "r2SCAN": {"vacuum_step_hafnia_less_silica_eV": -0.861, "slab_gap_eV": 1.538, "highest_filled_state_shares": {"O": 0.92, "Si": 0.0, "Hf": 0.02, "Ce": 0.04, "Ga": 0.02}, "lowest_empty_state_shares": {"O": 0.05, "Si": 0.0, "Hf": 0.0, "Ce": 0.95, "Ga": 0.0}, "threshold_shift_V": -0.567, "largest_force_left_eV_per_angstrom": 0.095, "dopants": {"Ce": {"effective_coordination_number": 5.13, "oxygen_bond_angstrom": 2.247, "share_of_its_oxygens_on_Si": 0.25, "share_of_its_oxygens_on_Hf": 0.6}, "Ga": {"effective_coordination_number": 3.74, "oxygen_bond_angstrom": 1.826, "share_of_its_oxygens_on_Si": 0.2, "share_of_its_oxygens_on_Hf": 0.53}}, "Si_O_Si_bridges": 44, "oxygens_on_one_Si": 8, "O_O_bonds": 0}, "structure_from_the_learned_potentials": {"cell_angstrom": [10.5, 10.5, 29.0], "elements": "O Si Si Si O O O Si O O O Si Si O Si O Si Si Si O Si O O Si O O O Si Si O O O O O Si O O Si O O Si O O O O Si O O Si O O O O Si O Si O O O Si Si O O Si O O O O O O O O O O O O O O O Hf O O O Hf O O O Hf O O Hf O Hf O O O O Hf O O O Hf O O Hf O O Hf Hf Hf O O O Hf O Hf O O O O O Hf Hf Hf Hf O O O Hf Hf O O Hf O O O Hf Hf Hf O Hf O O O Ce O Ga O O O O Ce O O Ce Ga O Ga Ce O Ga O O O O O", "tags": "0011110000011011100100011010011000111010011111001101010011111000110111101221211111121212122121112112222112212112212122121212211112221222112122211111111111111111111111", "positions_angstrom": [[3.377, 3.662, 5.845], [4.443, 4.417, 6.828], [7.345, 6.837, 8.81], [4.678, 4.089, 12.299], [7.512, 6.603, 12.896], [3.601, 7.76, 13.97], [4.053, 10.207, 8.293], [3.452, 9.07, 7.29], [10.32, 10.194, 5.658], [0.429, 7.787, 6.941], [9.6, 4.135, 7.156], [3.841, 1.15, 12.272], [5.057, 0.4, 9.355], [0.727, 4.237, 5.201], [5.904, 0.348, 14.373], [6.972, 3.794, 9.317], [1.133, 7.82, 11.354], [1.226, 7.245, 8.29], [0.24, 4.218, 8.275], [5.223, 1.554, 20.205], [5.361, 7.169, 6.773], [0.87, 9.965, 8.113], [9.397, 2.346, 5.167], [6.894, 7.463, 11.643], [0.728, 1.112, 10.093], [4.699, 8.564, 6.386], [8.378, 4.534, 11.477], [9.644, 3.925, 5.569], [10.428, 0.563, 8.788], [4.651, 0.238, 13.322], [9.068, 10.454, 9.469], [4.219, 6.012, 6.706], [7.773, 5.666, 7.8], [6.551, 6.678, 5.781], [0.851, 0.489, 11.626], [3.895, 5.469, 12.582], [9.818, 3.718, 9.549], [0.819, 9.331, 6.613], [2.254, 0.956, 12.274], [2.749, 7.837, 8.128], [1.814, 3.294, 6.047], [8.295, 8.147, 8.786], [0.802, 9.386, 11.642], [5.428, 1.854, 8.798], [5.707, 1.734, 15.264], [3.881, 7.123, 12.517], [6.019, 4.172, 6.436], [0.948, 5.666, 8.386], [7.882, 9.414, 9.721], [6.424, 10.035, 9.418], [9.992, 1.498, 7.535], [7.713, 8.844, 11.276], [1.41, 1.772, 5.637], [5.373, 3.382, 9.285], [2.364, 9.515, 6.162], [7.235, 5.285, 6.291], [2.754, 7.583, 11.455], [0.388, 6.868, 12.424], [0.719, 7.676, 9.776], [8.318, 3.501, 10.234], [7.61, 4.95, 12.817], [4.112, 3.984, 8.353], [5.928, 7.349, 8.301], [10.37, 1.303, 5.953], [5.327, 7.668, 11.944], [10.182, 1.038, 12.589], [1.483, 3.366, 7.645], [4.016, 2.705, 12.858], [4.395, 0.712, 10.807], [7.091, 6.475, 10.36], [4.82, 3.782, 10.735], [8.346, 4.826, 5.174], [1.405, 9.738, 16.484], [3.436, 5.383, 22.015], [10.434, 0.132, 22.012], [8.671, 1.485, 20.164], [6.934, 7.91, 21.825], [5.232, 4.066, 19.547], [1.242, 7.236, 15.658], [3.408, 8.171, 19.666], [6.94, 6.635, 18.252], [1.48, 9.293, 19.38], [9.562, 8.872, 17.819], [10.435, 3.909, 23.401], [1.778, 6.831, 20.192], [8.684, 2.615, 23.772], [8.736, 3.995, 19.92], [1.685, 1.245, 22.295], [3.082, 4.604, 18.281], [5.184, 7.867, 23.78], [3.436, 3.907, 23.398], [5.97, 9.466, 15.225], [5.187, 1.244, 22.295], [6.967, 1.421, 18.222], [8.561, 5.809, 16.357], [6.851, 9.375, 18.091], [3.434, 2.656, 21.811], [8.608, 0.113, 18.588], [5.22, 9.314, 20.085], [1.689, 5.055, 23.832], [3.435, 0.129, 22.009], [8.685, 6.501, 22.312], [1.684, 2.615, 23.765], [0.094, 6.496, 18.361], [8.76, 5.437, 18.402], [8.685, 10.312, 23.829], [10.436, 5.385, 22.019], [6.868, 8.015, 19.751], [10.434, 9.164, 23.407], [3.799, 2.264, 16.155], [1.519, 4.017, 20.118], [5.185, 2.614, 23.767], [10.428, 2.66, 21.814], [1.895, 0.446, 17.994], [5.186, 5.054, 23.83], [10.392, 8.083, 19.674], [10.426, 7.912, 21.826], [8.682, 7.868, 23.787], [8.642, 9.3, 20.076], [6.934, 2.658, 21.812], [5.095, 6.787, 20.084], [8.684, 1.248, 22.297], [6.956, 2.94, 19.655], [5.187, 6.496, 22.308], [6.936, 3.907, 23.4], [8.656, 6.742, 20.127], [3.516, 7.105, 17.956], [8.998, 2.435, 16.036], [5.296, 0.226, 18.679], [3.435, 9.163, 23.404], [6.937, 5.383, 22.017], [1.686, 10.31, 23.826], [10.432, 2.723, 19.675], [5.184, 10.31, 23.827], [1.682, 7.868, 23.779], [8.687, 5.056, 23.833], [4.942, 5.567, 17.933], [3.39, 3.096, 19.737], [6.935, 9.162, 23.406], [10.429, 3.957, 17.992], [1.685, 6.498, 22.309], [6.936, 0.13, 22.012], [3.433, 7.908, 21.823], [3.669, 0.307, 15.937], [3.49, 8.539, 15.93], [1.781, 2.166, 16.564], [8.444, 1.177, 12.379], [8.441, 4.462, 14.078], [10.39, 1.093, 18.282], [7.244, 4.064, 17.908], [0.633, 4.38, 15.075], [7.269, 7.756, 16.135], [8.018, 2.046, 10.879], [9.157, 8.191, 15.142], [7.256, 3.453, 15.825], [1.53, 5.426, 18.877], [3.809, 1.781, 18.119], [0.201, 3.115, 16.318], [10.315, 6.113, 14.459], [7.285, 0.608, 13.552], [0.077, 8.52, 16.308], [1.84, 1.539, 19.955], [4.954, 3.992, 16.476], [6.148, 4.244, 12.99], [5.362, 6.843, 16.218], [3.619, 9.674, 18.188]]}, "structure_after_r2SCAN": {"cell_angstrom": [10.5, 10.5, 29.0], "elements": "O Si Si Si O O O Si O O O Si Si O Si O Si Si Si O Si O O Si O O O Si Si O O O O O Si O O Si O O Si O O O O Si O O Si O O O O Si O Si O O O Si Si O O Si O O O O O O O O O O O O O O O Hf O O O Hf O O O Hf O O Hf O Hf O O O O Hf O O O Hf O O Hf O O Hf Hf Hf O O O Hf O Hf O O O O O Hf Hf Hf Hf O O O Hf Hf O O Hf O O O Hf Hf Hf O Hf O O O Ce O Ga O O O O Ce O O Ce Ga O Ga Ce O Ga O O O O O", "tags": "0011110000011011100100011010011000111010011111001101010011111000110111101221211111121212122121112112222112212112212122121212211112221222112122211111111111111111111111", "positions_angstrom": [[3.377, 3.662, 5.845], [4.443, 4.417, 6.828], [7.378, 6.878, 8.763], [4.802, 4.106, 12.266], [7.604, 6.678, 12.854], [3.756, 7.805, 13.799], [4.053, 10.207, 8.293], [3.452, 9.07, 7.29], [10.32, 10.194, 5.658], [0.429, 7.787, 6.941], [9.6, 4.135, 7.156], [3.982, 1.214, 12.223], [5.096, 0.444, 9.28], [0.727, 4.237, 5.201], [6.099, 0.346, 14.239], [6.99, 3.814, 9.332], [1.24, 7.874, 11.272], [1.226, 7.245, 8.29], [0.24, 4.218, 8.275], [5.655, 1.819, 19.905], [5.361, 7.169, 6.773], [0.87, 9.965, 8.113], [9.397, 2.346, 5.167], [6.989, 7.487, 11.574], [0.795, 1.14, 10.043], [4.699, 8.564, 6.386], [8.486, 4.589, 11.463], [9.644, 3.925, 5.569], [10.428, 0.563, 8.788], [4.865, 0.266, 13.168], [9.089, 10.494, 9.509], [4.219, 6.012, 6.706], [7.773, 5.666, 7.8], [6.551, 6.678, 5.781], [1.006, 0.548, 11.571], [3.997, 5.476, 12.492], [9.838, 3.704, 9.542], [0.819, 9.331, 6.613], [2.393, 1.063, 12.226], [2.749, 7.837, 8.128], [1.814, 3.294, 6.047], [8.296, 8.21, 8.687], [1.031, 9.448, 11.59], [5.48, 1.876, 8.667], [6.012, 1.752, 15.094], [3.984, 7.126, 12.369], [6.019, 4.172, 6.436], [0.948, 5.666, 8.386], [7.897, 9.447, 9.666], [6.452, 10.072, 9.348], [9.992, 1.498, 7.535], [7.771, 8.877, 11.21], [1.41, 1.772, 5.637], [5.403, 3.376, 9.252], [2.364, 9.515, 6.162], [7.235, 5.285, 6.291], [2.845, 7.541, 11.301], [0.478, 6.944, 12.326], [0.7, 7.724, 9.742], [8.346, 3.538, 10.241], [7.737, 5.025, 12.808], [4.112, 3.984, 8.353], [5.928, 7.349, 8.301], [10.37, 1.303, 5.953], [5.412, 7.667, 11.78], [10.335, 1.068, 12.543], [1.483, 3.366, 7.645], [4.174, 2.74, 12.943], [4.474, 0.817, 10.73], [7.225, 6.493, 10.311], [4.846, 3.68, 10.726], [8.346, 4.826, 5.174], [1.727, 9.96, 16.262], [3.869, 5.673, 21.727], [10.868, 0.422, 21.724], [9.053, 1.765, 19.863], [7.367, 8.2, 21.537], [5.629, 4.315, 19.312], [1.562, 7.461, 15.486], [3.889, 8.43, 19.385], [7.375, 6.957, 17.986], [1.914, 9.545, 19.131], [9.947, 9.116, 17.57], [10.869, 4.199, 23.113], [2.271, 7.104, 19.903], [9.117, 2.906, 23.484], [9.136, 4.276, 19.674], [2.118, 1.536, 22.007], [3.543, 4.901, 17.987], [5.617, 8.158, 23.493], [3.869, 4.198, 23.11], [6.054, 9.488, 15.117], [5.62, 1.535, 22.007], [7.361, 1.776, 17.884], [9.11, 6.179, 16.159], [7.272, 9.701, 17.801], [3.867, 2.947, 21.524], [9.014, 0.396, 18.294], [5.651, 9.605, 19.79], [2.122, 5.346, 23.544], [3.868, 0.42, 21.721], [9.118, 6.791, 22.024], [2.117, 2.905, 23.478], [0.535, 6.723, 18.148], [9.187, 5.719, 18.175], [9.118, 10.602, 23.541], [10.869, 5.675, 21.732], [7.309, 8.333, 19.472], [10.867, 9.455, 23.12], [4.08, 2.46, 15.816], [1.926, 4.279, 19.773], [5.618, 2.904, 23.479], [10.861, 2.951, 21.526], [2.302, 0.691, 17.747], [5.619, 5.344, 23.543], [10.816, 8.371, 19.396], [10.859, 8.202, 21.538], [9.116, 8.159, 23.499], [9.068, 9.604, 19.804], [7.367, 2.948, 21.524], [5.544, 7.067, 19.819], [9.118, 1.538, 22.01], [7.366, 3.221, 19.404], [5.62, 6.787, 22.021], [7.37, 4.198, 23.112], [9.083, 7.035, 19.852], [4.104, 7.409, 17.618], [9.36, 2.429, 15.815], [5.701, 0.508, 18.369], [3.868, 9.454, 23.116], [7.37, 5.674, 21.729], [2.119, 10.601, 23.538], [10.833, 2.986, 19.388], [5.617, 10.6, 23.539], [2.116, 8.159, 23.491], [9.12, 5.346, 23.545], [5.46, 5.74, 17.651], [3.801, 3.347, 19.437], [7.368, 9.453, 23.119], [10.695, 4.156, 17.682], [2.118, 6.788, 22.021], [7.369, 0.42, 21.724], [3.866, 8.198, 21.536], [3.873, 0.524, 15.678], [3.673, 8.739, 15.707], [2.114, 2.402, 16.354], [8.607, 1.149, 12.296], [8.571, 4.583, 14.079], [10.805, 1.334, 18.048], [7.567, 4.437, 17.674], [0.972, 4.452, 14.78], [7.616, 7.912, 15.861], [8.038, 2.095, 10.906], [9.468, 8.476, 14.841], [7.532, 3.374, 15.76], [2.016, 5.729, 18.614], [4.195, 2.023, 17.814], [0.502, 3.248, 16.064], [10.589, 6.228, 14.375], [7.52, 0.459, 13.47], [0.37, 8.788, 16.004], [2.26, 1.81, 19.68], [5.37, 4.031, 16.232], [6.282, 4.297, 12.904], [5.969, 6.664, 15.856], [4.022, 9.94, 17.919]]}, "run_times": ["melt and quench of 2 cells with the learned potential PET-MAD, 64 runs (166 atoms): 2,570 to 5,156 s each on 4 vCPUs (AMD EPYC, Intel Xeon).", "r²SCAN relaxation, 128 runs (166 atoms): 388 to 4,850 s each on 16 vCPUs (AMD EPYC, Intel Xeon).", "HSE06 single point, 4 runs (166 atoms): 879 to 1,239 s each on 16 vCPUs (AMD EPYC, Intel Xeon)."]}